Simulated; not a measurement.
{"formula": "SrEu(CN2)I2", "space_group": "Cm", "property": "refractive index and optical absorption", "method": {"name": "r²SCAN by independent particles, moved to HSE06's gap, without excitons, local fields, phonons or spin–orbit coupling", "program": "dft", "known_error": "We have no test on magnets, and in our tests on 54 other crystals with direct gaps over 1.2 eV, it missed the refractive index measured below the gap by 3% on average."}, "notes": ["Spin–orbit coupling, which is left out, narrows the band gap by an estimated 0.27 eV, and may move the onsets by as much.", "The onsets share the error of HSE06's gap. In our tests on three rock-salt chalcogenides of divalent europium, HSE06's gap was 1 to 1.5 eV narrower than the measured one, and we have no test on its other compounds.", "The remaining notes are on the crystal's structure and ground state.", "r²SCAN can make the volume of a compound of divalent Eu 5% too small.", "r²SCAN puts europium's filled 4f states too high, so the real gap may be much wider than r²SCAN's.", "With spin–orbit coupling a gap in r²SCAN is usually too narrow, so it needn't be nearer the real one than the gap without.", "r²SCAN can choose the wrong magnetic order, or give one to a crystal that really has none."], "caution": "The crystal's structure or ground state is in some doubt; see the notes after the results.", "structure": {"cell": {"a": 9.66, "b": 4.337, "c": 9.756, "beta": 95.38}, "sites": [["Sr", "2a", 0, 0, 0], ["Eu", "2a", 0.3721, 0, 0.6687], ["C", "2a", 0.6855, 0, 0.8323], ["N", "2a", 0.5667, 0, 0.8683], ["N", "2a", 0.8044, 0, 0.7966], ["I", "2a", 0.0566, 0, 0.5108], ["I", "2a", 0.3159, 0, 0.1628]], "relaxed_in": "r²SCAN", "starting_structure": "a calculated one from the Open Quantum Materials Database"}, "values": {"refractive_index_at_long_wavelengths": 1.82, "electronic_permittivity": 3.31, "refractive_index_at_589_nm": 1.87, "refractive_index_at_589_nm_by_polarisation": {"at 18° from c": 1.78, "along b": 1.82, "at 13° from a": 2.0}, "birefringence_at_long_wavelengths": 0.198, "birefringence_at_589_nm": 0.216, "abbe_number": 21, "onset_of_direct_absorption_at_1_per_μm_eV": 3.29, "onset_above_band_gap_eV": 0.09, "onset_of_direct_absorption_at_10_per_μm_eV": 3.52, "direct_absorption_at_589_nm_per_μm": 0, "efficiency_of_an_ideal_solar_cell_0.5_μm_thick_by_direct_absorption_percent": 2.3}, "ground_state": {"method": "r²SCAN", "program": "dft", "energy_above_hull_meV_per_atom": 1, "magnetic_order": "ferromagnetic", "kind_of_order_is_decided_in_this_method": false}, "notes_on_the_results": {"notes": ["Every transition is moved up by 1.88 eV, which makes the least direct gap 3.21 eV, as in HSE06. That is also its band gap, to within 0.02 eV.", "The transition across r²SCAN's least direct gap, at Γ, is weak: its Kane energy 2|p|²/m is 0.05 eV, as a mean over polarisations. That is summed over the 2 transitions within about 0.03 eV of the lowest. No transition at that point up to 3.0 eV higher has a mean Kane energy of 1 eV.", "Some polarisation reaches 1 per μm at 3.27 eV, and at 3.37 eV all of them do, a spread of 0.10 eV. The first polarisation lies along b and the last at 31° from c, 90° apart.", "Up to 10 eV, the mean ε₂, smoothed by 0.1 eV, has peaks of 1.1 at 3.6 eV, 0.31 at 5.5 eV and 5.4 at 8.4 eV.", "Sunlight (AM1.5G) offers 1.1 mA/cm² above the band gap of 3.20 eV, of which a film 500 nm thick on a mirror, with no reflection at its front, absorbs 0.9. With only the radiative loss of a perfect absorber with that gap, a film's efficiency would be 2.3%. That is as uncertain as the absorption near the edge.", "The shift exceeds the gap that it corrects, so the strength of the absorption near the edge is uncertain. Where that absorption is strong, the index is uncertain too, even at long wavelengths. In a magnet one shift for all transitions is crude, and those within an ion's own shell, which colour many such crystals, are missing. Local fields would lower the index and the absorption most for light polarised perpendicular to its layers. In our tests on four layered semiconductors, that index less the one within the layers was 0.2 to 0.6 too high, so a large birefringence may be half the real one, and a small one many times too small or of the wrong sign. If p, d or f levels of I form a band edge, spin–orbit coupling mixes them, which can brighten a weak or forbidden transition, though not one that parity forbids, and can shrink the spread between polarisations. r²SCAN misplaces the f levels of Eu, so the transitions from or to them are unreliable.", "The remaining notes are on the crystal's structure and ground state.", "The crystal's relaxation moved far from the starting structure.", "The magnetic order is undecided, since the lowest states are too close to rank with confidence.", "The gap depends on the order: in r²SCAN and on the same k-points, another state, with opposed spins and no net moment, has a gap that is 0.07 eV wider."]}, "run_times": {"this_property": ["HSE06 single point with band energies (7 atoms, 50 k-points, bands at 7 k-points, spin-polarised): 57 s on 16 vCPUs (Intel Xeon).", "r²SCAN single point with independent-particle optics (7 atoms, 192 k-points, 95 bands, k·p interpolation between the k-points, spin-polarised): 81 s on 4 vCPUs (AMD EPYC).", "r²SCAN single point with independent-particle optics (7 atoms, 192 k-points, 1 k-point for the optics, 29 empty bands, spin-polarised): 56 s on 4 vCPUs (AMD EPYC).", "Together these used 24 vCPU-minutes."]}}